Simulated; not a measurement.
{"formula": "Zr3FeCo8", "space_group": "R3m", "property": "plasma frequency and Fermi velocity", "method": {"name": "r²SCAN", "program": "The DFT code and BoltzTraP2 26.3.1", "known_error": "In our tests on 28 metals, its plasma frequencies missed the measured ones by 13% in the median and were mostly too high, most of all in the magnets Fe and FeSn, at 1.7 and 2.6 times the measured."}, "notes": ["BoltzTraP2 interpolated the bands from 396 irreducible k-points. The sums over the Fermi surface are at 300 K, without spin–orbit coupling. The plasma frequency is Drude's, unscreened. All electrons are taken to have one mean free path λ, which isn't calculated. Correlations that make electrons heavier are left out.", "These are the figures of the magnetic order that is given, and can change much with that order.", "The remaining notes are on the crystal's structure and ground state.", "r²SCAN puts the magnetic metals Cr, Fe and Co too low in energy beside many of their compounds, so one that has been made can seem unstable, most of all where that element is among its competing phases.", "r²SCAN can give a metal moments that are too large, or that the real one lacks, and can choose the wrong order."], "structure": {"cell": {"a": 4.836, "c": 23.772}, "sites": [["Zr", "3a", 0, 0, 0], ["Zr", "3a", 0, 0, 0.1279], ["Zr", "3a", 0, 0, 0.5112], ["Fe", "3a", 0, 0, 0.6317], ["Co", "3a", 0, 0, 0.3164], ["Co", "3a", 0, 0, 0.8161], ["Co", "9b", 0.1674, 0.8326, 0.3989], ["Co", "9b", 0.1659, 0.8341, 0.9011]], "relaxed_in": "r²SCAN", "starting_structure": "a calculated one, made by putting other elements into a structure from the Materials Project or the Crystallography Open Database and relaxing it with the learned potential PET-OMat"}, "values": {"plasma_frequency_eV": 2.69, "rms_fermi_velocity_1e5_m_per_s": 2.39, "resistivity_times_mean_free_path_1e-16_ohm_m2": 18.5, "lowest_plasma_frequency_eV": 2.39, "highest_plasma_frequency_eV": 2.83, "resistivity_times_mean_free_path_along_best_axis_1e-16_ohm_m2": 17.2, "resistivity_times_mean_free_path_along_worst_axis_1e-16_ohm_m2": 21.8, "spin_polarisation_of_current_percent": 42}, "ground_state": {"method": "r²SCAN", "program": "dft", "energy_above_hull_meV_per_atom": 53, "magnetic_order": "ferromagnetic"}, "notes_on_the_results": {"notes": ["The plasma frequency is 2.83 eV in the ab plane and 2.39 along c, with a root mean square of 2.69.", "The resistivity times λ is 17.2 × 10⁻¹⁶ Ω m² in the ab plane and 21.8 along c, with a harmonic mean of 18.5.", "The mean plasma frequency is 2.26 eV for the majority spin and 1.45 eV for the minority spin, which add in squares. In these sums the two spins have 0.26 and 0.39 states per eV and atom, with root-mean-square velocities of 3.19 and 1.67 × 10⁵ m/s. With one relaxation time, the current's spin polarisation is 42%, in favour of the majority spin."]}, "run_times": {"this_property": ["r²SCAN single point with band energies, 6 runs (12 atoms, 784 k-points, spin-polarised): from 43 s (bands at 58 k-points) to 84 s (bands at 320 k-points) on 16 vCPUs (AMD EPYC), summing to 6.0 min.", "BoltzTraP2, band interpolation and Boltzmann transport, 3 runs (12 atoms): from 9 s (23 bands, 396 irreducible k-points) to 10 s (22 bands, 144 irreducible k-points) on 4 vCPUs (AMD EPYC), summing to 29 s.", "Together these used 97 vCPU-minutes."]}}